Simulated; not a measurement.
{"formula": "YScFe4", "space_group": "F-43m", "property": "optical response and colour of a metal", "method": {"name": "r²SCAN", "program": "dft", "known_error": "In our tests on 21 metals, its reflectance near 633 nm missed the measured one by 4 percentage points in the median, but by 19 to 28 in copper, TiN and AuAl₂, and in an earlier test by 38 in VN."}, "notes": ["The spectrum is that of independent particles, without local fields or spin–orbit coupling. The free electrons' damping isn't calculated, but taken as 0.1 eV. The transitions between bands are smeared by 0.1 eV, and their lifetimes, which would smooth peaks and dips, are left out.", "A reflectance is a flat surface's at normal incidence, and the colour is that of its mirror reflection in daylight. They and ε are means over polarisations. The film is free-standing and has that mean ε, and the sunlight is AM1.5G. The sphere is far smaller than the wavelength, and a value for a range is a mean over photon energy. The dip is the lowest clear local minimum from 390 to 750 nm, and its place is only rough.", "These are the figures of the magnetic order that is given, and can change much with that order. The plasma energy and colour can be far off if the moments are false.", "The lowest plasmon is taken as the first energy at which ε₁ rises through zero with an ε₂ under 2, or under 5 if that zero is sharp. The strongest peak of energy loss can lie far higher. Over 8 eV ε₁ often grazes zero, so the plasmon can be many eV wide, and another zero could have counted. Its energy hasn't been tested against measurement.", "The remaining notes are on the crystal's structure and ground state.", "r²SCAN puts the magnetic metals Cr, Fe and Co too low in energy beside many of their compounds, so one that has been made can seem unstable, most of all where that element is among its competing phases.", "r²SCAN can give a metal moments that are too large, or that the real one lacks, and can choose the wrong order."], "values": {"unscreened_plasma_energy_of_free_electrons_eV": 3.47, "lowest_plasmon_eV": 8.6, "interband_onset_eV": null, "reflectance_percent": {"450 nm": 51, "550 nm": 59, "633 nm": 61, "650 nm": 61}, "permittivity_at_633_nm": {"ε1": -4.3, "ε2": 26}, "dip_in_reflectance": {"wavelength_nm": 410, "reflectance_percent": 47}, "interband_ε2": {"0.5 eV": 50, "0.75 eV": 35, "1 eV": 35, "1.25 eV": 26, "1.5 eV": 25, "2 eV": 24, "3 eV": 14, "5 eV": 6.8}, "plasmonic_quality_−ε1/ε2_at_633_nm": 0.17, "colour_CIELAB": {"L*": 81, "a*": 1, "b*": 7, "C*": 7}, "sunlight_absorbed_by_an_opaque_piece_percent": 42, "daylight_through_a_10_nm_film_percent": 23, "absorption_of_a_small_sphere_in_water_um2_per_um3": {"400 to 700 nm": 15, "700 to 1350 nm": 4.6}, "mean_interband_ε2_from_800_to_2500_nm": 33}, "structure": {"cell": {"a": 7.21}, "sites": [["Y", "4a", 0, 0, 0], ["Sc", "4c", 0.25, 0.25, 0.25], ["Fe", "16e", 0.6248, 0.6248, 0.6248]], "relaxed_in": "r²SCAN", "starting_structure": "a calculated one from the Materials Project"}, "ground_state": {"method": "r²SCAN", "program": "dft", "energy_above_hull_meV_per_atom": 44, "magnetic_order": "ferrimagnetic"}, "notes_on_the_results": {"notes": ["The mean ε₁ first rises through zero at 0.77 eV, but with an ε₂ of 38 that is too damped to count as a plasmon. The lowest zero that is sharp, or has little loss, is the plasmon at 8.60 eV.", "Up to 8 eV, the mean ε₂ of the transitions between bands has a local peak of 32 at 1.7 eV. It is already over 1 at 0.3 eV, the lowest energy that is looked at, so no onset is given. A clear window, in which it stays under 1 just above the plasmon, is looked for only where the plasmon lies under 5 eV.", "Between 0.5 and 5 eV, a small sphere of it in water absorbs with its most prominent peak at 4.50 eV, where its cross-section for each volume is 76 μm² per μm³ and ε is −2.4 + 6.1i. The sphere's plasmon needs ε₁ near −3.5 and a small ε₂."]}, "run_times": {"this_property": ["r²SCAN single point with independent-particle optics (6 atoms, 1,024 k-points, 107 bands, k·p interpolation between the k-points, spin-polarised): 1.8 min on 4 vCPUs (AMD EPYC)."]}}